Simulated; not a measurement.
{"material": "amorphous SiO₂/largely crystalline HfO₂ with an oxide layer of 75% Al and 25% Ac", "family": "dipole layers between amorphous silica and largely crystalline hafnia", "design": {"dopant": "Ac", "codopant": "Al", "share": 75}, "added_cations_1e14_per_cm2": {"Ac": 1.81, "Al": 5.44}, "method": "Learned potentials made this structure. NEP89 quenched the two films, and PET-MAD relaxed them, and then, with every mass set to 25 u, melted the middle of the stack at 5000 K, held it at 3200 K for 4.5 ps, cooled it to 1400 K in 9 ps and then to 100 K, and relaxed it. r²SCAN at 500 eV (PAW, Γ point, dipole correction) then relaxed it for up to 12 steps, towards 0.12 eV/Å. Atoms tagged 0 stayed where the potentials put them, and those tagged 2 moved as one body. The undoped stacks' and crystalline oxides' values were calculated beforehand in the DFT code, with the same PAW files. A threshold shift is the vacuum step of a blank, which is the same stack with a layer of HfO₂, less this stack's.", "check_against_measurements": "This method missed its check: for six elements, differences between mean shifts were 0.32 V off, where 0.25 was allowed and predicting no change gives 0.44. That supports a large change's direction, and not its size. The other quantities are unchecked. No measured shift was compared for Ac. Measured with Al alone, in other stacks: +40 mV for each 10¹⁴/cm² (Suarez-Segovia et al., IEEE Electron Device Letters), and +0.12 V for 0.56 nm of its oxide (Zheng et al., IEEE Transactions on Electron Devices, 2022).", "limits": "There is no silicon channel, gate metal or fixed charge, and the layer was put at the interface by hand. The potentials have no explicit long-range electrostatics. PET-MAD's energies favour large dipoles more than r²SCAN's do, so it probably exaggerates differences between layers. The slab's free faces can set its gap. The melt's height is fixed by an assumed volume for each oxide, which the added thickness mostly repeats.", "note": "This is one small glass. Its step scatters from glass to glass by 0.6 to 1.2 V, depending on the layer, so only the mean of many is a prediction. A state's shares are as the DFT code divides it among the atoms, and another division would give other shares.", "zero_of_the_shifts": "The blank only adds HfO₂ to HfO₂, which should shift nothing, yet its vacuum step lies 0.26 ± 0.05 V from that of the stack with no layer, for an unknown cause. So the zero of these shifts is unsure by about that much, and those from the blank were mostly more negative than the measured ones. This layer's mean shift is negative from the blank and positive from the stack with no layer, so the calculation doesn't show which way it moves a threshold.", "threshold_shift_of_all_cells_V": {"mean": -0.082, "standard_error": 0.082, "cells": 128, "mean_from_the_stack_with_no_layer": 0.183}, "r2SCAN": {"vacuum_step_hafnia_less_silica_eV": -2.578, "slab_gap_eV": 3.888, "highest_filled_state_shares": {"Si": 0.01, "O": 0.94, "Hf": 0.01, "Al": 0.03, "Ac": 0.0}, "lowest_empty_state_shares": {"Si": 0.0, "O": 0.4, "Hf": 0.6, "Al": 0.0, "Ac": 0.0}, "threshold_shift_V": 0.884, "largest_force_left_eV_per_angstrom": 0.048, "dopants": {"Ac": {"effective_coordination_number": 5.46, "oxygen_bond_angstrom": 2.55, "share_of_its_oxygens_on_Si": 0.58, "share_of_its_oxygens_on_Hf": 0.5}, "Al": {"effective_coordination_number": 4.3, "oxygen_bond_angstrom": 1.82, "share_of_its_oxygens_on_Si": 0.35, "share_of_its_oxygens_on_Hf": 0.65}}, "Si_O_Si_bridges": 42, "oxygens_on_one_Si": 12, "O_O_bonds": 0}, "structure_from_the_learned_potentials": {"cell_angstrom": [10.5, 10.5, 29.0], "elements": "Si O O O O O Si O O O O O Si Si O Si O O O Si O O O Si O Si Si Si O O Si Si O Si Si Si O O O Si Si O Si O O Si O O O O O Si O Si O O O O Si O Si O Si O O O O O O O O O O O O O O O Hf Hf O O O O O Hf Hf Hf Hf O O O O O O O Hf O Hf Hf O Hf O Hf Hf O O O O O Hf O O O O O O Hf O O O Hf O O Hf Hf O Hf O O Hf O Hf Hf O Hf O O O O O O Hf Hf Al Ac O O O O O O Al O Ac Al O O Al O Al O Al O", "tags": "11011111001111111000010010000111011000100000100000101010101000101110011111122212122121211121221121222221222111211212211212111112221221221112221111111111111111111111", "positions_angstrom": [[9.68, 1.699, 11.96], [9.269, 4.97, 13.454], [5.498, 1.942, 7.941], [3.532, 9.499, 13.856], [8.179, 2.257, 12.29], [3.623, 8.116, 10.052], [2.614, 6.937, 9.568], [1.79, 0.689, 14.59], [8.62, 5.064, 6.842], [3.021, 6.167, 8.148], [3.561, 1.312, 12.695], [7.321, 4.408, 11.064], [5.055, 8.49, 10.78], [6.9, 3.244, 12.139], [4.455, 1.159, 15.221], [2.717, 5.786, 12.423], [2.491, 5.932, 10.811], [2.45, 4.68, 5.939], [6.457, 4.384, 8.171], [3.416, 8.642, 6.403], [3.221, 0.674, 7.581], [8.424, 5.906, 9.251], [1.993, 8.897, 7.199], [6.089, 3.212, 7.119], [7.177, 6.75, 13.876], [8.752, 9.887, 7.464], [2.376, 6.126, 6.633], [6.188, 8.374, 7.954], [5.011, 3.895, 6.116], [3.805, 1.53, 10.043], [10.491, 4.339, 12.566], [4.577, 1.121, 11.422], [9.232, 0.253, 6.164], [8.588, 5.393, 10.752], [8.696, 6.507, 13.342], [0.744, 7.982, 7.725], [3.233, 3.182, 7.934], [9.786, 8.64, 7.636], [1.139, 7.608, 9.272], [7.53, 5.58, 7.958], [8.826, 3.444, 6.743], [0.48, 1.343, 7.782], [0.002, 1.269, 6.222], [3.533, 9.895, 5.372], [2.608, 7.198, 13.242], [3.462, 3.5, 6.335], [7.404, 2.807, 6.272], [4.726, 8.61, 7.336], [8.807, 0.345, 8.783], [3.287, 2.171, 5.428], [4.889, 6.6, 14.687], [3.953, 1.818, 8.483], [9.918, 0.208, 12.434], [2.821, 0.724, 5.975], [1.417, 4.962, 12.948], [9.991, 2.781, 5.815], [5.75, 2.21, 11.619], [9.069, 2.975, 8.285], [3.384, 0.567, 14.127], [6.768, 6.92, 7.536], [9.789, 1.638, 8.842], [0.836, 6.633, 6.795], [0.607, 0.732, 15.759], [7.237, 9.408, 7.29], [5.001, 10.053, 11.32], [10.133, 1.84, 10.387], [0.146, 2.751, 12.754], [3.229, 7.18, 5.722], [1.272, 0.677, 5.461], [10.018, 4.661, 11.023], [6.361, 4.141, 13.404], [6.143, 8.507, 9.56], [1.262, 6.836, 17.714], [6.428, 7.092, 17.992], [7.339, 9.177, 15.927], [10.144, 5.301, 23.578], [2.087, 5.306, 23.618], [7.655, 3.558, 21.81], [2.444, 1.802, 18.306], [0.939, 0.051, 23.198], [8.918, 1.755, 19.81], [10.182, 3.55, 21.621], [2.088, 8.8, 23.618], [7.105, 5.487, 16.135], [4.889, 5.312, 23.559], [10.284, 10.486, 19.507], [3.52, 8.805, 22.083], [10.278, 3.583, 19.463], [2.51, 5.167, 18.262], [3.846, 0.136, 17.856], [4.89, 1.812, 23.561], [9.234, 8.801, 20.045], [10.181, 7.052, 21.622], [4.93, 7.057, 21.601], [10.206, 9.884, 15.529], [8.996, 5.472, 19.764], [8.772, 5.308, 22.106], [0.106, 5.2, 15.761], [8.772, 1.808, 22.105], [0.94, 7.053, 23.2], [7.657, 7.06, 21.81], [6.18, 0.06, 23.193], [4.889, 8.81, 23.557], [2.634, 8.582, 17.648], [0.941, 3.552, 23.2], [2.401, 0.052, 21.8], [4.929, 3.556, 21.605], [1.409, 0.464, 17.166], [6.184, 3.861, 17.768], [3.799, 5.232, 19.913], [6.182, 3.559, 23.193], [0.983, 5.233, 19.622], [10.353, 2.127, 15.735], [7.329, 5.31, 23.622], [3.724, 1.771, 19.96], [2.404, 3.556, 21.803], [10.144, 8.809, 23.577], [6.419, 7.33, 15.866], [1.161, 3.438, 17.784], [2.091, 1.802, 23.617], [4.118, 8.775, 19.889], [6.182, 7.06, 23.19], [6.326, 5.243, 19.81], [3.689, 6.956, 18.096], [5.104, 6.895, 19.509], [7.554, 5.262, 18.107], [9.239, 7.681, 17.588], [3.521, 1.805, 22.086], [7.332, 1.812, 23.628], [7.653, 0.062, 21.811], [5.204, 3.504, 19.481], [7.329, 8.811, 23.623], [3.52, 5.307, 22.085], [4.99, 0.12, 19.573], [2.401, 7.055, 21.798], [8.771, 8.811, 22.104], [9.049, 0.07, 17.903], [0.991, 1.732, 19.657], [9.109, 3.827, 17.78], [4.928, 0.058, 21.604], [10.149, 1.802, 23.574], [10.18, 0.049, 21.619], [10.264, 7.151, 19.248], [5.724, 10.474, 16.484], [8.976, 9.223, 16.703], [0.716, 9.02, 13.209], [1.186, 9.005, 19.038], [6.287, 1.792, 19.549], [2.833, 5.214, 16.216], [4.671, 8.632, 16.134], [3.708, 3.386, 17.994], [9.688, 7.552, 14.015], [10.345, 3.685, 16.475], [6.455, 10.054, 18.4], [5.089, 3.958, 15.566], [1.412, 6.268, 15.952], [4.11, 5.082, 12.752], [8.571, 6.714, 11.71], [5.623, 6.042, 13.04], [5.407, 7.413, 11.91], [3.629, 7.917, 14.63], [2.128, 7.945, 15.697], [7.63, 1.15, 18.444], [6.905, 1.492, 16.811]]}, "structure_after_r2SCAN": {"cell_angstrom": [10.5, 10.5, 29.0], "elements": "Si O O O O O Si O O O O O Si Si O Si O O O Si O O O Si O Si Si Si O O Si Si O Si Si Si O O O Si Si O Si O O Si O O O O O Si O Si O O O O Si O Si O Si O O O O O O O O O O O O O O O Hf Hf O O O O O Hf Hf Hf Hf O O O O O O O Hf O Hf Hf O Hf O Hf Hf O O O O O Hf O O O O O O Hf O O O Hf O O Hf Hf O Hf O O Hf O Hf Hf O Hf O O O O O O Hf Hf Al Ac O O O O O O Al O Ac Al O O Al O Al O Al O", "tags": "11011111001111111000010010000111011000100000100000101010101000101110011111122212122121211121221121222221222111211212211212111112221221221112221111111111111111111111", "positions_angstrom": [[9.711, 1.58, 11.933], [9.322, 4.811, 13.409], [5.498, 1.942, 7.941], [3.601, 9.331, 13.758], [8.213, 2.159, 12.255], [3.63, 8.067, 10.074], [2.607, 6.916, 9.554], [1.864, 0.518, 14.521], [8.62, 5.064, 6.842], [3.021, 6.167, 8.148], [3.638, 1.229, 12.678], [7.396, 4.364, 11.038], [5.08, 8.43, 10.773], [6.96, 3.162, 12.063], [4.526, 0.955, 15.161], [2.754, 5.64, 12.328], [2.436, 5.865, 10.751], [2.45, 4.68, 5.939], [6.457, 4.384, 8.171], [3.416, 8.642, 6.403], [3.221, 0.674, 7.581], [8.438, 5.899, 9.253], [1.993, 8.897, 7.199], [6.089, 3.212, 7.119], [7.253, 6.611, 13.787], [8.752, 9.887, 7.464], [2.376, 6.126, 6.633], [6.188, 8.374, 7.954], [5.011, 3.895, 6.116], [3.808, 1.482, 10.037], [10.548, 4.19, 12.516], [4.624, 1.06, 11.377], [9.232, 0.253, 6.164], [8.678, 5.339, 10.722], [8.801, 6.364, 13.338], [0.744, 7.982, 7.725], [3.233, 3.182, 7.934], [9.786, 8.64, 7.636], [1.143, 7.615, 9.274], [7.53, 5.58, 7.958], [8.826, 3.444, 6.743], [0.48, 1.343, 7.782], [0.002, 1.269, 6.222], [3.533, 9.895, 5.372], [2.652, 7.025, 13.186], [3.462, 3.5, 6.335], [7.404, 2.807, 6.272], [4.726, 8.61, 7.336], [8.807, 0.345, 8.783], [3.287, 2.171, 5.428], [4.948, 6.419, 14.576], [3.953, 1.818, 8.483], [9.932, 0.078, 12.376], [2.821, 0.724, 5.975], [1.489, 4.79, 12.892], [9.991, 2.781, 5.815], [5.81, 2.14, 11.521], [9.069, 2.975, 8.285], [3.45, 0.393, 14.054], [6.768, 6.92, 7.536], [9.789, 1.638, 8.842], [0.836, 6.633, 6.795], [0.67, 0.525, 15.676], [7.237, 9.408, 7.29], [5.037, 9.992, 11.306], [10.172, 1.794, 10.377], [0.186, 2.609, 12.741], [3.229, 7.18, 5.722], [1.272, 0.677, 5.461], [10.082, 4.55, 10.978], [6.396, 4.036, 13.327], [6.158, 8.474, 9.556], [1.381, 6.615, 17.618], [6.54, 6.886, 17.888], [7.427, 8.947, 15.819], [10.305, 5.062, 23.455], [2.248, 5.067, 23.494], [7.816, 3.319, 21.686], [2.56, 1.575, 18.198], [1.1, -0.188, 23.075], [9.042, 1.512, 19.691], [10.342, 3.311, 21.498], [2.249, 8.561, 23.494], [7.192, 5.29, 16.029], [5.049, 5.073, 23.436], [10.423, 10.251, 19.361], [3.68, 8.566, 21.96], [10.404, 3.344, 19.334], [2.622, 4.938, 18.129], [3.939, -0.093, 17.752], [5.051, 1.573, 23.438], [9.371, 8.571, 19.929], [10.342, 6.813, 21.498], [5.091, 6.818, 21.478], [10.286, 9.68, 15.438], [9.126, 5.25, 19.659], [8.933, 5.069, 21.982], [0.194, 4.987, 15.696], [8.932, 1.569, 21.982], [1.1, 6.814, 23.077], [7.818, 6.821, 21.687], [6.341, -0.179, 23.07], [5.05, 8.571, 23.434], [2.787, 8.346, 17.527], [1.101, 3.313, 23.077], [2.562, -0.187, 21.676], [5.09, 3.316, 21.481], [1.464, 0.265, 17.092], [6.324, 3.644, 17.666], [3.93, 4.99, 19.789], [6.342, 3.32, 23.069], [1.114, 4.978, 19.508], [10.391, 1.903, 15.644], [7.49, 5.071, 23.499], [3.852, 1.55, 19.848], [2.564, 3.316, 21.679], [10.305, 8.57, 23.454], [6.492, 7.112, 15.735], [1.267, 3.189, 17.661], [2.252, 1.563, 23.494], [4.251, 8.537, 19.779], [6.342, 6.821, 23.066], [6.462, 5.02, 19.707], [3.814, 6.711, 17.983], [5.234, 6.662, 19.386], [7.674, 5.061, 17.986], [9.34, 7.436, 17.482], [3.681, 1.566, 21.962], [7.492, 1.572, 23.504], [7.814, -0.177, 21.688], [5.334, 3.284, 19.349], [7.49, 8.572, 23.5], [3.68, 5.068, 21.962], [5.102, -0.107, 19.445], [2.561, 6.816, 21.675], [8.932, 8.572, 21.98], [9.141, -0.19, 17.795], [1.123, 1.503, 19.565], [9.215, 3.601, 17.68], [5.089, -0.181, 21.481], [10.31, 1.563, 23.45], [10.34, -0.19, 21.495], [10.388, 6.926, 19.12], [5.834, 10.253, 16.361], [9.071, 8.968, 16.576], [0.75, 8.859, 13.109], [1.32, 8.78, 18.932], [6.407, 1.561, 19.43], [2.91, 5.011, 16.098], [4.736, 8.43, 16.054], [3.826, 3.153, 17.862], [9.796, 7.345, 14.1], [10.434, 3.462, 16.366], [6.563, 9.825, 18.284], [5.171, 3.699, 15.475], [1.487, 6.074, 15.831], [4.174, 4.957, 12.557], [8.753, 6.642, 11.712], [5.672, 5.894, 12.93], [5.46, 7.331, 11.874], [3.691, 7.74, 14.52], [2.22, 7.751, 15.619], [7.738, 0.913, 18.322], [6.991, 1.271, 16.702]]}, "run_times": ["melt and quench of 2 cells with the learned potential PET-MAD, 64 runs (164 atoms): 2,962 to 7,570 s each on 4 vCPUs (AMD EPYC).", "r²SCAN relaxation, 128 runs (164 atoms): 256 to 1,338 s each on 16 vCPUs (AMD EPYC, Intel Xeon).", "HSE06 single point, 4 runs (164 atoms): 573 to 1,251 s each on 16 vCPUs (AMD EPYC, Intel Xeon)."]}